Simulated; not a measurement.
{"formula": "NaI·2H2O", "space_group": "P-1", "property": "dielectric response", "method": {"name": "r²SCAN perturbation theory for the field, and r²SCAN+rVV10 finite displacements for the vibrations, at 0 K", "program": "dft"}, "notes": ["Harmonic stretches of bonds to H lie several per cent above the real ones.", "Any group that turns in the real crystal, and would add to the static permittivity, is held here in one orientation.", "The indices and the reflectance, at normal incidence, hold well below the gap and above the vibrations, and the polarisability is by Clausius and Mossotti's relation. A single permittivity is a mean over directions, and the single index and the reflectance follow from the mean electronic permittivity. The principal indices are listed lowest first, and the birefringence is their spread.", "Tensors have x along a and y in the plane of a and b, and a Born tensor is that of the atom at its site's listed position, with a row for each direction of the field. An element's sites are numbered in the structure's order.", "The listed frequencies are harmonic, at Γ and transverse, with each degenerate set given once. Stability away from Γ wasn't calculated.", "The values leave out spin–orbit coupling.", "The remaining notes are on the crystal's structure and ground state.", "The gap in r²SCAN+rVV10 is typically 20 to 30% too narrow, by our tests.", "With spin–orbit coupling a gap in r²SCAN+rVV10 is usually too narrow, so it needn't be nearer the real one than the gap without."], "structure": {"cell": {"a": 5.857, "b": 7.066, "c": 7.076, "alpha": 109.6, "beta": 98.53, "gamma": 114.44}, "sites": [["Na", "2i", 0.1815, 0.3588, 0.0176], ["O", "2i", 0.2172, 0.7195, 0.2126], ["O", "2i", 0.3802, 0.5133, 0.7894], ["H", "2i", 0.2049, 0.7603, 0.3552], ["H", "2i", 0.2862, 0.3893, 0.6453], ["H", "2i", 0.34, 0.6322, 0.7825], ["H", "2i", 0.3861, 0.8458, 0.2298], ["I", "2i", 0.1318, 0.8768, 0.7223]], "relaxed_in": "r²SCAN+rVV10", "starting_structure": "a measured one from the Crystallography Open Database"}, "values": {"static_permittivity": 4.65, "electronic_permittivity": 2.57, "ionic_permittivity": 2.07, "refractive_index": 1.6, "principal_refractive_indices": [1.589, 1.601, 1.621], "birefringence": 0.032, "reflectance_below_the_gap": 0.054, "electronic_polarisability_Å3_per_formula_unit": 9.71, "static_permittivity_tensor": [[5.16, 0.03, 0.2], [0.03, 4.27, -0.04], [0.2, -0.04, 4.5]], "electronic_permittivity_tensor": [[2.56, 0.01, 0], [0.01, 2.53, -0.01], [0, -0.01, 2.63]], "born_charges_e": [{"site": "Na", "mean": 1.12, "tensor": [[1.05, -0.02, -0.06], [0.01, 1.17, 0], [-0.08, 0.01, 1.15]]}, {"site": "O1", "mean": -1.11, "tensor": [[-1.17, -0.26, 0.19], [-0.25, -1.09, 0.18], [0.2, 0.17, -1.06]]}, {"site": "O2", "mean": -1.09, "tensor": [[-1.04, 0.15, -0.16], [0.17, -1.21, -0.18], [-0.12, -0.19, -1.03]]}, {"site": "H1", "mean": 0.53, "tensor": [[0.45, 0.04, -0.33], [0.06, 0.35, -0.17], [-0.34, -0.17, 0.79]]}, {"site": "H2", "mean": 0.51, "tensor": [[0.4, 0.06, 0.22], [0.04, 0.44, 0.16], [0.16, 0.18, 0.67]]}, {"site": "H3", "mean": 0.55, "tensor": [[0.63, -0.33, 0.04], [-0.36, 0.7, 0.04], [0.08, 0.02, 0.32]]}, {"site": "H4", "mean": 0.54, "tensor": [[0.76, 0.39, 0.06], [0.38, 0.6, -0.04], [0.06, -0.03, 0.25]]}, {"site": "I", "mean": -1.05, "tensor": [[-1.08, -0.04, 0.05], [-0.05, -0.97, 0.01], [0.03, 0.01, -1.1]]}], "infrared_active_frequencies_cm-1": [79, 100, 106, 141, 163, 208, 217, 237, 282, 408, 461, 470, 529, 590, 604, 1611, 1630, 3525, 3534, 3585, 3635], "permittivity_that_each_adds": [0.43, 0.43, 0.31, 0.03, 0.09, 0.09, 0.07, 0.05, 0.03, 0.13, 0.06, 0.12, 0.04, 0.09, 0.04, 0.01, 0.01, 0.01, 0.01, 0.02, 0.01], "other_optical_frequencies_cm-1": [45, 57, 64, 89, 126, 132, 150, 166, 189, 217, 251, 279, 384, 442, 487, 520, 563, 633, 1627, 1642, 3527, 3546, 3572, 3623], "highest_polar_longitudinal_frequency_cm-1": 3657}, "ground_state": {"method": "r²SCAN+rVV10", "program": "dft", "energy_above_hull_meV_per_atom": 0, "magnetic_order": "none"}, "notes_on_the_results": {"notes": ["Light that passes straight through the layers has indices of 1.589 and 1.601, which differ by 0.012.", "For a field straight across the layers the static permittivity is 4.50. Of the 2.07 that the ions add to the mean permittivity, 0.43 comes from the vibration at 100 cm⁻¹ (kinetic energy 38% Na, 31% O and 28% I), 0.43 from that at 79 cm⁻¹ (36% O, 32% Na and 28% I) and 0.31 from that at 106 cm⁻¹ (43% Na, 29% O and 25% I). The polar vibrations' mean frequency, weighted by what each adds and taken over inverse squares, is 117 cm⁻¹.", "The lowest optical vibration's kinetic energy is 91% I, and the highest one's 93% H.", "The structure's symmetry forbids piezoelectricity."], "on_the_method": {"known_error": "In our tests against measurements, in r²SCAN, electronic permittivities of main-group and closed-shell compounds were typically 4% too high (65 crystals), and static ones under 20 were 4% off (85, mostly measured at room temperature), but no tested crystal was molecular or hydrogen-bonded."}}, "run_times": {"this_property": ["r²SCAN+rVV10 finite-difference Γ-point phonons with their ground state (16 atoms, 48 k-points): 1.8 min on 16 vCPUs (AMD EPYC).", "r²SCAN DFPT permittivity and Born charges with their ground state (16 atoms, 48 k-points, further k-points of its own for the field's response): 15 s on 16 vCPUs (AMD EPYC).", "Together these used 32 vCPU-minutes."]}}